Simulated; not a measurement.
{"formula": "CaF2", "space_group": "Fm-3m", "property": "a dopant's or impurity's charge states, levels and formation energy", "of": {"defect": "Ru on Ca's site"}, "series": ["Guests on Ca's site in CaF2 (Fm-3m)", "Ru on Ca's site in different crystals"], "results": {"r²SCAN": {"method": {"name": "r²SCAN supercell at one k-point, searched from several starting structures in PBEsol, corrected for its size, and set against HSE06's band edges", "program": "VASP 6.6.1 for the supercells and the alignment of the band edges, and our DFT code for the host's permittivities, gap in HSE06 and competing phases, with our own scripts for the search, the relaxations and the size correction", "known_error": "As it's run here, against 33 measured levels of 4d and 5d metals on a site (21 in Si or Ge), this method was 0.18 eV off on average, or 14% of the gap (35% at worst), and mostly too high, where guessing mid-gap is 26% off. Any that it didn't find in the gap (5) count as at its edge. That passed our mark. The tests of the method as it's run here weren't blind: the calculation, and our rules for which values count, were refined after results on those cases had been seen, though nothing was fitted to them. Formation energies were checked only for 8 interstitial 3d metals in Si, and were 0.43 eV (16%) from measured ones on average, and mostly too low.", "formation_energies": "They are VASP's, and aren't shifted to our DFT code's, since no repeat in that code gave one. Only one of the host's elements is set by our DFT code's formation energy of the host. VASP's PAW files here are lighter, and on 247 binary compounds such files' formation energies differed from our DFT code's by 2% on average, but by up to 0.6 eV an ion in oxides."}, "values": {"stable_charges": null, "transition_levels": null, "formation_energy_with_fermi_level_at_valence_band_top_eV": null, "formation_energy_with_fermi_level_in_mid_gap_eV": null}}, "HSE06": {"method": {"name": "HSE06 supercell at one k-point, with the atoms relaxed from where r²SCAN left them after a search in PBEsol, and also from where the other hybrid did, and corrected for its size", "program": "Our DFT code, after the semilocal runs in VASP 6.6.1, with our own scripts for the search, the relaxations and the size correction", "known_error": "As it's run here, against 33 measured levels of 4d and 5d metals on a site (21 in Si or Ge), this method was 0.12 eV off on average, or 10% of the gap (32% at worst), and mostly too high, where guessing mid-gap is 26% off. Any that it didn't find in the gap (6) count as at its edge. That passed our mark. The tests of the method as it's run here weren't blind: the calculation, and our rules for which values count, were refined after results on those cases had been seen, though nothing was fitted to them."}, "values": {"stable_charges": null, "transition_levels": null}}, "DD-RSH-CAM": {"method": {"name": "DD-RSH-CAM supercell at one k-point, with the atoms relaxed from where r²SCAN left them after a search in PBEsol, and also from where the other hybrid did, and corrected for its size", "program": "Our DFT code, after the semilocal runs in VASP 6.6.1, with our own scripts for the search, the relaxations and the size correction", "known_error": "As it's run here, against 31 measured levels of 4d and 5d metals on a site (21 in Si or Ge), this method was 0.17 eV off on average, or 13% of the gap (32% at worst), and mostly too high, where guessing mid-gap is 25% off. Any that it didn't find in the gap (6) count as at its edge. That passed our mark. It gave no value for 2 more. The tests of the method as it's run here weren't blind: the calculation, and our rules for which values count, were refined after results on those cases had been seen, though nothing was fitted to them."}, "values": {"stable_charges": null, "transition_levels": null}}}, "explaining_quantities": {"about": "These are for the first supercell, and the charges that came out stable, except those whose energy is only an estimate. Each functional relaxes from the last one's structure, and stops once it's predicted to gain under 8 meV more (16 in r²SCAN, after its first step), so distances may be a few hundredths of an Å off its own minimum, or still the last one's. One k-point can split bonds that should be equal, by as much as 6% for a soft centre in a narrow gap, and so a splitting of that size doesn't show a real distortion. A guest's move off its site may be false too. Orbitals are Kohn–Sham ones at the supercell's one k-point, which misses the band edges, and count from that functional's own valence-band top with no correction for the cell's charge, so they aren't transition levels. The nearest atoms needn't all be bonded.", "host_band_edges_on_r²SCAN's_structure_with_the_mean_potentials_aligned": {"r²SCAN": {"valence_band_top_eV": 0.0, "conduction_band_bottom_eV": 8.04}, "HSE06": {"valence_band_top_eV": -1.04, "conduction_band_bottom_eV": 8.41}}, "r²SCAN": {"moments_and_shares": "within VASP's atomic spheres", "nearest_atoms_of_the_replaced_atom_Å": {"F": [2.35, 2.35, 2.35, 2.35, 2.35, 2.35, 2.35, 2.35]}, "by_charge": {"+4": {"is_settled": false, "nearest_atoms_Å": {"F": [1.93, 1.93, 1.93, 1.93, 1.94, 1.94, 1.94, 1.95]}, "guest_off_its_site_Å": 0.02, "largest_move_of_a_host_atom_Å": 0.81, "the_cell's_moment_μB": 0, "highest_filled_orbital": {"eV": -0.15, "percent_on_the_guest": 61}, "lowest_empty_orbital": {"eV": 1.02, "percent_on_the_guest": 59}}, "+3": {"is_settled": false, "nearest_atoms_Å": {"F": [2.01, 2.01, 2.01, 2.01, 2.01, 2.01, 2.01, 2.01]}, "guest_off_its_site_Å": 0.0, "largest_move_of_a_host_atom_Å": 0.35, "the_cell's_moment_μB": 1, "moment_on_the_guest_μB": 0.86, "highest_filled_orbital": {"eV": 0.4, "percent_on_the_guest": 77}, "lowest_empty_orbital": {"eV": 0.82, "percent_on_the_guest": 80}}, "+2": {"is_settled": false, "nearest_atoms_Å": {"F": [2.06, 2.07, 2.07, 2.07, 2.07, 2.07, 2.07, 2.07]}, "guest_off_its_site_Å": 0.0, "largest_move_of_a_host_atom_Å": 0.29, "the_cell's_moment_μB": 0, "highest_filled_orbital": {"eV": 1.28, "percent_on_the_guest": 82}, "lowest_empty_orbital": {"eV": 3.72, "percent_on_the_guest": 73}}, "+1": {"is_settled": false, "nearest_atoms_Å": {"F": [2.08, 2.08, 2.08, 2.08, 2.09, 2.09, 2.56, 2.56]}, "guest_off_its_site_Å": 0.0, "largest_move_of_a_host_atom_Å": 0.31, "the_cell's_moment_μB": 1, "highest_filled_orbital": {"eV": 2.54, "percent_on_the_guest": 88}, "lowest_empty_orbital": {"eV": 4.41, "percent_on_the_guest": 88}}, "0": {"is_settled": false, "nearest_atoms_Å": {"F": [2.35, 2.35, 2.35, 2.35, 2.36, 2.36, 2.36, 2.36]}, "guest_off_its_site_Å": 0.0, "largest_move_of_a_host_atom_Å": 0.02, "the_cell's_moment_μB": 4, "moment_on_the_guest_μB": 3.58, "highest_filled_orbital": {"eV": 4.13, "percent_on_the_guest": 95}, "lowest_empty_orbital": {"eV": 4.85, "percent_on_the_guest": 95}}, "-1": {"is_settled": false, "nearest_atoms_Å": {"F": [2.11, 2.11, 2.11, 2.11], "Ca": [3.12, 3.12, 3.13, 3.13]}, "guest_off_its_site_Å": 1.28, "largest_move_of_a_host_atom_Å": 0.19, "the_cell's_moment_μB": 1, "moment_on_the_guest_μB": 0.85, "highest_filled_orbital": {"eV": 4.91, "percent_on_the_guest": 93}, "lowest_empty_orbital": {"eV": 6.2, "percent_on_the_guest": 92}}, "-2": {"is_settled": false, "nearest_atoms_Å": {"F": [2.11, 2.11, 2.11, 2.11], "Ca": [2.98, 2.98, 2.99, 2.99]}, "guest_off_its_site_Å": 1.34, "largest_move_of_a_host_atom_Å": 0.26, "the_cell's_moment_μB": 0, "highest_filled_orbital": {"eV": 5.97, "percent_on_the_guest": 89}, "lowest_empty_orbital": {"eV": 8.12, "percent_on_the_guest": 84}}, "-3": {"is_settled": false, "nearest_atoms_Å": {"F": [2.11, 2.11, 2.79, 3.13, 3.25, 3.27], "Ca": [2.91]}, "guest_off_its_site_Å": 1.1, "largest_move_of_a_host_atom_Å": 2.07, "the_cell's_moment_μB": 1, "moment_on_the_guest_μB": 1.23, "highest_filled_orbital": {"eV": 6.09, "percent_on_the_guest": 94}, "lowest_empty_orbital": {"eV": 7.27, "percent_on_the_guest": 90}}}}, "HSE06": {"moments_and_shares": "Hirshfeld's and Voronoi's, in our DFT code", "nearest_atoms_of_the_replaced_atom_Å": {"F": [2.35, 2.35, 2.35, 2.35, 2.35, 2.35, 2.35, 2.35]}, "by_charge": {"+4": {"is_settled": false, "nearest_atoms_Å": {"F": [1.9, 1.9, 1.9, 1.91, 1.91, 1.92, 1.92, 1.92]}, "guest_off_its_site_Å": 0.02, "largest_move_of_a_host_atom_Å": 0.83, "the_cell's_moment_μB": 0, "highest_filled_orbital": {"eV": -0.22, "percent_on_the_guest": 4}, "lowest_empty_orbital": {"eV": 2.9, "percent_on_the_guest": 54}}, "+3": {"is_settled": false, "nearest_atoms_Å": {"F": [1.98, 1.98, 1.98, 1.98, 1.98, 1.99, 1.99, 1.99]}, "guest_off_its_site_Å": 0.0, "largest_move_of_a_host_atom_Å": 0.37, "the_cell's_moment_μB": 1, "moment_on_the_guest_μB": 0.85, "highest_filled_orbital": {"eV": 0.22, "percent_on_the_guest": 64}, "lowest_empty_orbital": {"eV": 2.63, "percent_on_the_guest": 73}}, "+2": {"is_settled": false, "nearest_atoms_Å": {"F": [2.04, 2.04, 2.04, 2.04, 2.04, 2.04, 2.05, 2.05]}, "guest_off_its_site_Å": 0.01, "largest_move_of_a_host_atom_Å": 0.31, "the_cell's_moment_μB": 0, "highest_filled_orbital": {"eV": 1.24, "percent_on_the_guest": 72}, "lowest_empty_orbital": {"eV": 5.75, "percent_on_the_guest": 65}}, "+1": {"is_settled": false, "nearest_atoms_Å": {"F": [2.05, 2.05, 2.05, 2.05, 2.05, 2.06, 2.6, 2.6]}, "guest_off_its_site_Å": 0.0, "largest_move_of_a_host_atom_Å": 0.34, "the_cell's_moment_μB": 1, "moment_on_the_guest_μB": 0.89, "highest_filled_orbital": {"eV": 2.62, "percent_on_the_guest": 77}, "lowest_empty_orbital": {"eV": 6.33, "percent_on_the_guest": 80}}, "0": {"is_settled": false, "nearest_atoms_Å": {"F": [2.36, 2.36, 2.36, 2.36, 2.36, 2.36, 2.36, 2.36]}, "guest_off_its_site_Å": 0.0, "largest_move_of_a_host_atom_Å": 0.01, "the_cell's_moment_μB": 4, "moment_on_the_guest_μB": 3.52, "highest_filled_orbital": {"eV": 3.96, "percent_on_the_guest": 87}, "lowest_empty_orbital": {"eV": 6.79, "percent_on_the_guest": 86}}, "-1": {"is_settled": false, "nearest_atoms_Å": {"F": [2.09, 2.09, 2.09, 2.09], "Ca": [3.1, 3.1, 3.11, 3.11]}, "guest_off_its_site_Å": 1.33, "largest_move_of_a_host_atom_Å": 0.2, "the_cell's_moment_μB": 1, "moment_on_the_guest_μB": 0.88, "highest_filled_orbital": {"eV": 5.16, "percent_on_the_guest": 84}, "lowest_empty_orbital": {"eV": 8.06, "percent_on_the_guest": 71}}, "-2": {"is_settled": false, "nearest_atoms_Å": {"Ca": [2.97, 2.98, 2.98, 2.98]}, "guest_off_its_site_Å": 1.34, "largest_move_of_a_host_atom_Å": 0.27, "the_cell's_moment_μB": 0, "highest_filled_orbital": {"eV": 6.61, "percent_on_the_guest": 75}, "lowest_empty_orbital": {"eV": 10.09, "percent_on_the_guest": 6}}, "-3": {"is_settled": false, "nearest_atoms_Å": {"F": [2.1, 2.11, 2.76, 3.2, 3.31, 3.32], "Ca": [2.9]}, "guest_off_its_site_Å": 1.12, "largest_move_of_a_host_atom_Å": 2.07, "the_cell's_moment_μB": 1, "moment_on_the_guest_μB": 1.14, "highest_filled_orbital": {"eV": 6.66, "percent_on_the_guest": 69}, "lowest_empty_orbital": {"eV": 9.21, "percent_on_the_guest": 69}}}}, "DD-RSH-CAM": {"moments_and_shares": "Hirshfeld's and Voronoi's, in our DFT code", "nearest_atoms_of_the_replaced_atom_Å": {"F": [2.35, 2.35, 2.35, 2.35, 2.35, 2.35, 2.35, 2.35]}, "by_charge": {"+4": {"is_settled": false, "nearest_atoms_Å": {"F": [1.86, 1.87, 1.87, 1.87, 1.88, 1.88, 1.88, 1.88]}, "guest_off_its_site_Å": 0.02, "largest_move_of_a_host_atom_Å": 0.86, "the_cell's_moment_μB": 0, "highest_filled_orbital": {"eV": -0.23, "percent_on_the_guest": 0}, "lowest_empty_orbital": {"eV": 7.11}}, "+3": {"is_settled": false, "nearest_atoms_Å": {"F": [1.94, 1.95, 1.95, 1.95, 1.95, 1.95, 1.95, 1.95]}, "guest_off_its_site_Å": 0.0, "largest_move_of_a_host_atom_Å": 0.41, "the_cell's_moment_μB": 1, "highest_filled_orbital": {"eV": 0.16, "percent_on_the_guest": 62}, "lowest_empty_orbital": {"eV": 7.17, "percent_on_the_guest": 76}}, "+2": {"is_settled": false, "nearest_atoms_Å": {"F": [2.01, 2.01, 2.02, 2.02, 2.02, 2.02, 2.02, 2.02]}, "guest_off_its_site_Å": 0.0, "largest_move_of_a_host_atom_Å": 0.34, "the_cell's_moment_μB": 0, "highest_filled_orbital": {"eV": 1.07, "percent_on_the_guest": 69}, "lowest_empty_orbital": {"eV": 10.43, "percent_on_the_guest": 67}}, "+1": {"is_settled": false, "nearest_atoms_Å": {"F": [2.02, 2.02, 2.02, 2.02, 2.03, 2.03, 2.68, 2.68]}, "guest_off_its_site_Å": 0.0, "largest_move_of_a_host_atom_Å": 0.39, "the_cell's_moment_μB": 1, "moment_on_the_guest_μB": 0.92, "highest_filled_orbital": {"eV": 2.72, "percent_on_the_guest": 76}, "lowest_empty_orbital": {"eV": 11.12, "percent_on_the_guest": 81}}, "0": {"is_settled": false, "nearest_atoms_Å": {"F": [2.35, 2.35, 2.35, 2.35, 2.35, 2.35, 2.35, 2.35]}, "guest_off_its_site_Å": 0.0, "largest_move_of_a_host_atom_Å": 0.01, "the_cell's_moment_μB": 4, "moment_on_the_guest_μB": 3.61, "highest_filled_orbital": {"eV": 4.55, "percent_on_the_guest": 88}, "lowest_empty_orbital": {"eV": 11.73, "percent_on_the_guest": 83}}, "-1": {"is_settled": false, "nearest_atoms_Å": {"F": [2.09, 2.09, 2.09, 2.09], "Ca": [3.11, 3.11, 3.12, 3.12]}, "guest_off_its_site_Å": 1.33, "largest_move_of_a_host_atom_Å": 0.27, "the_cell's_moment_μB": 1, "moment_on_the_guest_μB": 0.89, "highest_filled_orbital": {"eV": 5.97, "percent_on_the_guest": 86}, "lowest_empty_orbital": {"eV": 12.71}}, "-2": {"is_settled": false, "nearest_atoms_Å": {"Ca": [3.0, 3.01, 3.02, 3.02]}, "guest_off_its_site_Å": 1.32, "largest_move_of_a_host_atom_Å": 0.33, "the_cell's_moment_μB": 0, "highest_filled_orbital": {"eV": 8.48, "percent_on_the_guest": 76}, "lowest_empty_orbital": {"eV": 14.06, "percent_on_the_guest": 4}}, "-3": {"is_settled": false, "nearest_atoms_Å": {"F": [2.16, 2.16, 2.75, 3.28, 3.31, 3.32], "Ca": [2.94, 2.96]}, "guest_off_its_site_Å": 1.07, "largest_move_of_a_host_atom_Å": 2.05, "the_cell's_moment_μB": 1, "moment_on_the_guest_μB": 1.38, "highest_filled_orbital": {"eV": 8.51, "percent_on_the_guest": 51}, "lowest_empty_orbital": {"eV": 13.27, "percent_on_the_guest": 32}}, "-4": {"is_settled": false, "nearest_atoms_Å": {"F": [2.18, 2.18, 2.7], "Ca": [2.8, 2.81, 3.11, 3.15, 3.47]}, "guest_off_its_site_Å": 1.26, "the_cell's_moment_μB": 0, "moment_on_the_guest_μB": 0.6, "highest_filled_orbital": {"eV": 9.54, "percent_on_the_guest": 51}, "lowest_empty_orbital": {"eV": 13.76, "percent_on_the_guest": 19}}}}}, "structure": {"host": {"relaxed_in": "r²SCAN", "relaxed_by": "our DFT code", "cell": {"a": 5.438}, "sites": [["Ca", "4a", 0, 0, 0], ["F", "8c", 0.25, 0.25, 0.25]], "starting_structure": "a measured one from the Crystallography Open Database"}, "defect_in_r²SCAN": {"supercell_vectors_Å": [[-2.719, 5.438, 8.157], [8.157, 5.438, 2.719], [-8.157, 5.438, -2.719]], "the_16_nearest_atoms_from_the_guest_by_charge_Å": {"+4, not settled": [["F", 1.52, -0.69, -0.96], ["F", 1.44, 0.69, 1.08], ["F", -1.53, -0.72, 0.94], ["F", -1.44, 0.74, -1.06], ["F", -0.68, -1.47, -1.07], ["F", 0.66, -1.52, 1.01], ["F", -0.75, 1.48, 1.02], ["F", 0.75, 1.52, -0.97], ["Ca", -2.78, 2.81, 0.03], ["Ca", -2.76, -2.85, 0.03], ["Ca", 2.81, 2.81, -0.03], ["Ca", 2.78, -2.84, -0.03], ["Ca", -0.02, 2.86, -2.82], ["Ca", -2.89, -0.03, 2.79], ["Ca", 0.04, 2.86, 2.83], ["Ca", 2.92, -0.03, -2.79]], "+3, not settled": [["F", -1.16, 1.15, -1.17], ["F", 1.17, 1.15, -1.16], ["F", 1.16, 1.15, 1.17], ["F", 1.17, -1.15, -1.16], ["F", -1.16, -1.15, -1.17], ["F", -1.17, 1.15, 1.16], ["F", -1.17, -1.15, 1.16], ["F", 1.16, -1.15, 1.17], ["Ca", 2.81, 0.0, -2.76], ["Ca", -2.76, 0.0, -2.81], ["Ca", -2.81, 0.0, 2.76], ["Ca", -2.77, 2.8, 0.02], ["Ca", -0.02, 2.8, -2.77], ["Ca", 2.78, 2.8, -0.02], ["Ca", 2.76, 0.0, 2.81], ["Ca", 0.02, 2.8, 2.78]], "+2, not settled": [["F", 1.19, -1.19, -1.19], ["F", -1.19, -1.19, -1.19], ["F", -1.19, 1.2, -1.19], ["F", 1.19, -1.19, 1.19], ["F", -1.19, -1.19, 1.19], ["F", 1.19, 1.2, -1.19], ["F", 1.19, 1.2, 1.19], ["F", -1.19, 1.2, 1.19], ["Ca", -0.02, -2.75, -2.74], ["Ca", 2.74, -2.75, -0.01], ["Ca", -2.74, -2.75, 0.02], ["Ca", 2.76, 0.0, -2.74], ["Ca", -2.74, 0.0, -2.75], ["Ca", -0.02, 2.75, -2.74], ["Ca", 0.01, -2.75, 2.74], ["Ca", 2.74, 2.76, -0.01]], "+1, not settled": [["F", 1.24, -1.1, -1.25], ["F", -1.25, 1.1, 1.24], ["F", 1.24, 1.25, 1.11], ["F", -1.24, -1.25, -1.12], ["F", 1.12, -1.25, 1.24], ["F", -1.12, 1.25, -1.24], ["F", -1.47, -1.49, 1.46], ["F", 1.47, 1.49, -1.47], ["Ca", 2.72, -2.71, -0.01], ["Ca", -2.72, 2.71, 0.01], ["Ca", 2.71, 0.0, 2.73], ["Ca", -2.72, 0.0, -2.73], ["Ca", 0.01, 2.73, 2.72], ["Ca", -0.01, -2.73, -2.73], ["Ca", 0.03, 2.75, -2.73], ["Ca", -0.04, -2.75, 2.73]], "0, not settled": [["F", -1.35, 1.37, -1.35], ["F", -1.35, 1.37, 1.35], ["F", -1.35, -1.38, 1.35], ["F", 1.35, -1.38, 1.35], ["F", 1.35, 1.37, 1.35], ["F", 1.35, -1.38, -1.35], ["F", -1.35, -1.38, -1.36], ["F", 1.35, 1.37, -1.35], ["Ca", -2.71, 0.0, 2.71], ["Ca", 2.71, 0.0, -2.71], ["Ca", -2.71, 0.0, -2.71], ["Ca", 2.71, 0.0, 2.71], ["Ca", -2.72, -2.72, 0.0], ["Ca", 2.73, 2.72, 0.0], ["Ca", -2.73, 2.72, 0.0], ["Ca", 0.0, 2.72, 2.73]], "-1, not settled": [["F", -0.14, 1.48, -1.49], ["F", -0.14, -1.49, -1.49], ["F", -0.13, -1.49, 1.49], ["F", -0.13, 1.49, 1.49], ["Ca", -1.44, 0.0, 2.76], ["Ca", -1.47, 0.0, -2.75], ["Ca", -1.46, 2.76, -0.01], ["Ca", -1.46, -2.76, -0.01], ["F", -2.81, 1.36, 1.37], ["F", -2.8, -1.37, 1.37], ["F", -2.82, 1.37, -1.36], ["F", -2.82, -1.37, -1.36], ["F", 2.72, 1.46, 1.48], ["F", 2.72, -1.47, 1.48], ["F", 2.73, 1.46, -1.47], ["F", 2.74, -1.46, -1.47]], "-2, not settled": [["F", -0.04, -1.49, 1.5], ["F", -0.04, -1.49, -1.5], ["F", -0.04, 1.49, 1.5], ["F", -0.04, 1.49, -1.5], ["Ca", -1.42, 0.0, -2.62], ["Ca", -1.38, 0.0, 2.64], ["Ca", -1.4, -2.64, 0.0], ["Ca", -1.4, 2.64, 0.0], ["F", -2.83, 1.41, 1.42], ["F", -2.83, -1.41, 1.42], ["F", -2.85, -1.42, -1.39], ["F", -2.85, 1.42, -1.39], ["F", 2.84, 1.49, 1.52], ["F", 2.84, -1.48, 1.52], ["F", 2.84, -1.49, -1.52], ["F", 2.84, 1.49, -1.52]], "-3, not settled": [["F", 1.22, -1.69, 0.38], ["F", -1.7, 1.19, 0.39], ["F", -1.93, -1.95, 0.5], ["Ca", -0.1, 2.32, 1.75], ["Ca", 2.36, -0.12, 1.72], ["F", 1.26, 1.22, -2.59], ["F", -1.76, 1.17, -2.47], ["F", 1.22, -1.76, -2.47], ["Ca", 2.29, 2.29, -0.83], ["Ca", -2.89, -0.31, 1.7], ["Ca", -0.3, -2.94, 1.67], ["F", -1.77, -1.8, -2.47], ["F", 2.28, 2.22, 1.57], ["F", 1.06, 0.99, 3.36], ["F", 1.09, -1.69, 3.11], ["F", -1.64, 1.06, 3.15]]}}}, "notes": {"on all the methods": ["Charges from +6 to −4 were calculated, in a supercell of 60 atoms whose images lie 10.2 Å apart. There, at one mean-value k-point, away from Γ, VASP relaxed 43 defect structures with PBEsol, and then, with r²SCAN, the best at each charge that the defect held. A relaxation stops, often at its first step in the second functional, once it is predicted to gain under 4 meV more in the first or 8 meV in the second (16 after its first step), and that gain is counted. One that runs out of steps may have up to 50 meV left. The size correction (after Kumagai and Oba) uses a static permittivity of 7.2. Its best at +6 was so far from stable in PBEsol that it was taken no further.", "An electron that might trap itself beside it wasn't sought.", "Only the nearest neighbours are listed, so longer bonds may be left out.", "Every value leaves out spin–orbit coupling, which in r²SCAN hardly changes the host's gap.", "The host was relaxed with its symmetry kept. On a coarser k-mesh that both codes took, VASP's gap with the supercell's PAW files differs from our DFT code's in HSE06 by −0.006 eV (−0.1%), and in DD-RSH-CAM by −0.030 eV (−0.2%).", "DD-RSH-CAM's share of exact exchange comes from the electronic permittivity in r²SCAN, and wasn't made self-consistent. Fitted to the screening in the random-phase approximation on r²SCAN's bands, its inverse range is 1.51 Å⁻¹.", "The search can miss a lower structure. In the quickest 59 settled defects of a random sample, twelve further random starting structures at each charge that they held lowered the least energy at some Fermi level by over 0.1 eV in 8, in r²SCAN's first supercell, and by up to 1.3 eV (26% of that gap). This record's search had no such random structures.", "To scale any error here, 0.1 eV is 1.1% of this crystal's gap in HSE06. The tests and other runs of ours that the methods' notes cite mostly used earlier builds of the programs."], "on r²SCAN": ["The band edges are HSE06's, by our DFT code, 9.4 eV apart, with the top placed by VASP. Aligned by the mean electrostatic potential, HSE06's valence-band top lies 1.04 eV below r²SCAN's, and its conduction-band bottom 0.37 eV above r²SCAN's, whose gap is 8.04 eV with the supercell's settings. Unless it is said below, a deep level stays put while those edges move, so its depth changes by that edge's shift.", "The defect's levels aren't settled, since at a charge of +2 a run didn't finish or didn't settle.", "The study goes on without counting those runs of the defect, so none of the numbers below is settled.", "At a charge of 0, with four unpaired electrons and 92% of the atoms' spin on one Ru, it has 8 F at 2.36 Å, where Ca had 8 F at 2.35 Å. At a charge of −1, with one unpaired electron and 95% of the atoms' spin on one Ru, it has 4 F at 2.11 Å, where Ca had 8 F at 2.35 Å (of which 4 F are now 3.43 Å away), and lies 1.3 Å off the site. At a charge of +1, with one unpaired electron and 92% of the atoms' spin on one Ru, it has 6 F at 2.08 Å, where Ca had 8 F at 2.35 Å (of which 2 F are now 2.56 Å away). At a charge of +2, it has 8 F at 2.07 Å, where Ca had 8 F at 2.35 Å. At a charge of −2, it has 4 F at 2.11 Å, where Ca had 8 F at 2.35 Å (of which 4 F are now 3.55 Å away), and lies 1.3 Å off the site.", "Formation energy, not settled: 1.39 eV with the Fermi level in mid-gap (−7.00 eV at the valence-band top and −2.82 eV at the conduction-band bottom), under the conditions of growth that favour the defect most, with chemical potentials, counted from the elements at 0 K, of 0.00 eV for Ru and −7.66 eV for Ca, in equilibrium with elemental Ru and solid Ca₂RuF₈ (structure by analogy). Where the energy is below zero, the defect would form until it had moved the Fermi level.", "At a charge of +2 the defect can capture an electron from the conduction-band bottom, which frees 6.26 eV. Its luminescence isn't settled, since its levels aren't, so these numbers are only for information. The atoms then move, by 3.7 amu^½ Å in mass-weighted distance, and give 2.29 eV to phonons, so the emission peaks at 3.96 eV. Of that relaxation, 0.63 eV is the correction for the cell's size, mostly for the ions' polarisation beyond it. The motion and its forces are only those within the cell. By the forces that set off that motion, the phonons' mean energy is 53 meV, and so the Huang–Rhys factor is 43. That makes the band 0.82 eV wide at half its height in the cold, and 0.94 eV at 300 K. The two states' parabolas cross 1.7 eV up, which is the classical barrier to capture without light. Any error in HSE06's gap passes into these energies.", "At a charge of +2 at least one starting structure didn't settle, or moved atoms too far out for this cell, and is left out. Where Ru has a partly filled d or f shell, its levels are less sure, since r²SCAN misplaces such a shell. That near the valence-band top, and at so high a charge, (+4/+3) may not lie in the gap at all, given the error of the correction for the cell's size.", "The chemical potentials rest on energies at 0 K in r²SCAN, by our DFT code, of the elements, the host and any competing phases, each relaxed within its symmetry and searched for lower magnetic states in small cells. Those phases were picked from lists of known and predicted crystals by earlier calculations and learned potentials' estimates, so one may have been missed. Unmeasured cells that seem to be only the host with a little of the guest weren't counted.", "The potentials depend on a compound of which our lists have no measured structure. If it isn't really so stable, the defect would usually cost less."], "on HSE06": ["The defect's levels aren't settled, since at a charge of +2 a run didn't finish or didn't settle. The study goes on without counting those runs of the defect, so none of the numbers below is settled.", "Our DFT code then relaxed the perfect cell and eleven of the defect's structures in HSE06, on the same lattice. The perfect cell's atoms hardly moved. The valence-band top is the perfect cell's highest level, moved by HSE06's step from its k-point to the true top, and the gap of 9.4 eV is HSE06's by our DFT code.", "At each structure's end our DFT code searched for a lower electronic state, with the net spin free. The atoms were held in that search, so it can miss a state that is lower only once they have moved. For the states that count it found none more than 0.03 eV lower.", "At a charge of −4 the defect was also relaxed from the structure and spin that it has in DD-RSH-CAM, which gave the state that counts, whose gain on relaxing is from there.", "At a charge of 0, with four unpaired electrons and 88% of the atoms' spin on one Ru, it has 8 F at 2.36 Å, where Ca had 8 F at 2.35 Å. At a charge of +1, with one unpaired electron and 89% of the atoms' spin on one Ru, it has 6 F at 2.05 Å, where Ca had 8 F at 2.35 Å (of which 2 F are now 2.60 Å away). At a charge of −1, with one unpaired electron and 88% of the atoms' spin on one Ru, it has 4 F at 2.09 Å, where Ca had 8 F at 2.35 Å (of which 4 F are now 3.48 Å away), and lies 1.3 Å off the site. At a charge of +2, it has 8 F at 2.04 Å, where Ca had 8 F at 2.35 Å.", "The defect's own relaxation in HSE06 gained 0.09 eV at +4, 0.06 eV at +3, 0.03 eV at +2, 0.04 eV at +1, 0.01 eV at 0, 0.02 eV at −1, 0.01 eV at −2, 0.02 eV at −3 and 0.07 eV at −4.", "At a charge of +2 the defect can capture an electron from the conduction-band bottom, which frees 6.41 eV. Its luminescence isn't settled, since its levels aren't, so these numbers are only for information. The atoms then move, by 4.2 amu^½ Å in mass-weighted distance, and give 2.66 eV to phonons, so the emission peaks at 3.75 eV. Of that relaxation, 0.64 eV is the correction for the cell's size, mostly for the ions' polarisation beyond it. The motion and its forces are only those within the cell. By the forces that set off that motion, the phonons' mean energy is 54 meV, and so the Huang–Rhys factor is 49. That makes the band 0.90 eV wide at half its height in the cold, and 1.01 eV at 300 K. The two states' parabolas cross 1.3 eV up, which is the classical barrier to capture without light. Any error in HSE06's gap passes into these energies.", "At a charge of +2 at least one starting structure didn't settle, or moved atoms too far out for this cell, and is left out. Where Ru has a partly filled d or f shell, its levels are less sure, since its starting structures and spins come from semilocal functionals, and a hybrid too can misplace such a shell. That near the valence-band top, and at so high a charge, (+4/+3) may not lie in the gap at all, given the error of the correction for the cell's size."], "on DD-RSH-CAM": ["The defect's levels aren't settled, since at a charge of +2 a run didn't finish or didn't settle. The study goes on without counting those runs of the defect, so none of the numbers below is settled.", "Our DFT code then relaxed the perfect cell and eleven of the defect's structures in DD-RSH-CAM, on the same lattice. The perfect cell's atoms hardly moved. The valence-band top is the perfect cell's highest level, moved by DD-RSH-CAM's step from its k-point to the true top, and the gap of 13.3 eV is DD-RSH-CAM's by our DFT code. DD-RSH-CAM's share of exact exchange falls from 100% at short range to 46% at long range, which is the inverse of the crystal's electronic permittivity, and is half way between at 0.3 Å.", "At each structure's end our DFT code searched for a lower electronic state, with the net spin free. The atoms were held in that search, so it can miss a state that is lower only once they have moved. At a charge of −4 the state that counts is that search's, with opposed moments and no net spin, and lies 0.04 eV below the state with no net spin from which the search began, which is part of its gain on relaxing.", "At a charge of −4 the defect was also relaxed from the structure and spin that it has in HSE06, which gave no clearly lower state that it holds tightly.", "That puts (+4/+3) 9.41 eV, (+3/+2) 8.53 eV, (+2/+1) 6.26 eV, (+1/0) 5.18 eV, (0/−1) 1.77 eV, (−1/−2) 1.68 eV and (−2/−3) 0.76 eV below HSE06's conduction-band bottom.", "At a charge of 0, with four unpaired electrons and 90% of the atoms' spin on one Ru, it has 8 F at 2.35 Å, where Ca had 8 F at 2.35 Å. At a charge of +1, with one unpaired electron and 92% of the atoms' spin on one Ru, it has 6 F at 2.02 Å, where Ca had 8 F at 2.35 Å (of which 2 F are now 2.68 Å away). At a charge of −1, with one unpaired electron and 89% of the atoms' spin on one Ru, it has 4 F at 2.09 Å, where Ca had 8 F at 2.35 Å (of which 4 F are now 3.55 Å away), and lies 1.3 Å off the site. At a charge of +2, it has 8 F at 2.02 Å, where Ca had 8 F at 2.35 Å.", "The defect's own relaxation in DD-RSH-CAM gained 0.56 eV at +4, 0.38 eV at +3, 0.21 eV at +2, 0.15 eV at +1, 0.01 eV at 0, 0.06 eV at −1, 0.05 eV at −2, 0.08 eV at −3 and 0.14 eV at −4.", "At a charge of +2 the defect can capture an electron from the conduction-band bottom, which frees 8.23 eV. Its luminescence isn't settled, since its levels aren't, so these numbers are only for information. The atoms then move, by 5.0 amu^½ Å in mass-weighted distance, and give 3.18 eV to phonons, so the emission peaks at 5.04 eV. Of that relaxation, 0.65 eV is the correction for the cell's size, mostly for the ions' polarisation beyond it. The motion and its forces are only those within the cell. By the forces that set off that motion, the phonons' mean energy is 57 meV, and so the Huang–Rhys factor is 56. That makes the band 1.00 eV wide at half its height in the cold, and 1.12 eV at 300 K. The two states' parabolas cross 2.0 eV up, which is the classical barrier to capture without light. Any error in DD-RSH-CAM's gap passes into these energies.", "At a charge of +2 at least one starting structure didn't settle, or moved atoms too far out for this cell, and is left out. Where Ru has a partly filled d or f shell, its levels are less sure, since its starting structures and spins come from semilocal functionals, and a hybrid too can misplace such a shell. The search stops at a charge of −4, though the defect may have room for more electrons. So a level may be missing where the Fermi level is high."]}, "run_times": ["HSE06 single point, with a search for lower states, in our DFT code, 2 runs (60 atoms): 194 to 1,062 s each on 8 vCPUs (AMD EPYC).", "HSE06 relaxation, with a search for lower states, in our DFT code, 13 runs (60 atoms): 82 to 2,545 s each on 8 vCPUs (AMD EPYC, Intel Xeon).", "HSE06 band edges of the host in our DFT code (3 atoms): 7 s on 16 vCPUs (AMD EPYC).", "DD-RSH-CAM single point, with a search for lower states, in our DFT code, 2 runs (60 atoms): 270 to 2,189 s each on 8 vCPUs (AMD EPYC, Intel Xeon).", "DD-RSH-CAM relaxation, with a search for lower states, in our DFT code, 13 runs (60 atoms): 139 to 8,005 s each on 8 vCPUs (AMD EPYC, Intel Xeon).", "DD-RSH-CAM band edges of the host in our DFT code (3 atoms): 8 s on 16 vCPUs (AMD EPYC)."]}